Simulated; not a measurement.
{"material": "Hf0.5Zr0.5O2, stress-free", "series": ["Fluorite oxides, in a cell of 32 formula units, stress-free: the host changes"], "method": "Plane-wave PAW DFT in our DFT code, with static nuclei, in a neutral periodic cell of 32 formula units, Hf16Zr16O64. Structures were searched with the learned potential PET-MAD, which also proposed the steps, and relaxed on r²SCAN+rVV10's forces at the k-point (¼, ¼, ¼). Values in r²SCAN, PBEsol and LDA are each relaxed again in that functional, on its own lattice, and HSE06's are single points on the r²SCAN+rVV10 structures. Energies, gaps and charges are taken on four k-points that include Γ, after a search for lower electronic states, which also tries spin in the main method, and in the others if the gap is narrow. A gap is between the last filled and the first empty level there, a defect's included. The smooth cutoff is centred at 570 eV, or 510 eV in HSE06. The cell's edges are free and its angles held, but for the monoclinic phase's own. The polar phase's long axis is a, its polar and spacer layers alternate along b, and its polar axis is c. Space groups are those of the pure oxides. Each phase was tested for a plateau by relaxing its atoms further, towards 0.001 eV/Å, and then its cell if they moved, and any fall of over 0.5 meV per formula unit was kept. The cations are in one fixed quasi-random arrangement. Coordinations are Hoppe's effective ones, with their weighted bond lengths. Two cells' levels are lined up by the mean electrostatic potential at their O atoms. There is no vibrational, surface or interface energy.", "known_errors": ["The checks against measurements give mean differences, for r²SCAN+rVV10 unless another method is named. Our marks were set beforehand. A value's is in brackets, and changes between compositions or stresses have to be within 50% of their size, with 80% going the right way.", "The polar phase's lattice constants, against measured ones of HfO2 with Ce, Y or Zr and of ZrO2: 0.6% off on 16 values (mark 1%). This met our marks.", "The HSE06 gap, against a film of Hf0.5Zr0.5O2: 6% too high on 1 value (mark 10%). This met our marks.", "The tetragonal phase's energy over the monoclinic's at 0 K, against the heats of that change in hot HfO2 and ZrO2: 28% too high on 2 values (mark 30%); the change is 98% off. This missed our marks.", "Whether the dopants with which one lab found a high remanent polarisation (Y, La, Sr, Ba, Nd, Sm and Er) favour polar over monoclinic HfO2, at 6.25%, more than those with a low one (Al, Ga, In, Mg, Co and Ni): 42 of 42 pairs go the right way. This met our marks. The order within either group wasn't tested.", "Which way HfO2's phases move with more Y, Sr, Ba, Mg or Ce, against experiment: 5 of 6 go the right way. This met our marks. The wrong one is Mg's.", "Other dopants weren't checked, nor the effects of vacancies or strain.", "VASP's r²SCAN+rVV10 differs by 6% on 23 energies (of 36 meV per formula unit on average).", "In undoped crystals, on 33 energies (of 47 meV per formula unit on average), the differences from the RPA are 6% for r²SCAN+rVV10, 33% for r²SCAN, 13% for PBEsol, 35% for LDA and 50% for HSE06.", "A doped cell's stress-free phases are searched twice, the second time harder. So a lower form may remain.", "Another quasi-random arrangement of the dopants changed 84 energies between phases by 24% on average, and 28 meV per formula unit at most."], "energy_over_the_polar_phase_meV_per_formula_unit": {"monoclinic (P2₁/c)": {"r²SCAN+rVV10": -38.9, "r²SCAN": -55.7, "PBEsol": -56.4, "LDA": -44.2, "HSE06": -65.6, "methods_agree_on_the_sign": "yes"}, "antipolar orthorhombic (Pbca)": {"r²SCAN+rVV10": -16.8, "r²SCAN": -13.0, "PBEsol": -14.0, "LDA": -15.9, "HSE06": -10.5, "methods_agree_on_the_sign": "yes"}, "tetragonal (P4₂/nmc)": {"r²SCAN+rVV10": 53.9, "r²SCAN": 56.4, "PBEsol": 50.5, "LDA": 39.2, "HSE06": 54.2, "methods_agree_on_the_sign": "yes"}, "non-polar orthorhombic (Pbcn)": {"r²SCAN+rVV10": 88.3, "r²SCAN": 46.5, "PBEsol": 85.5, "LDA": 143.6, "HSE06": 19.5, "methods_agree_on_the_sign": "yes"}}, "lowest_of_these": {"r²SCAN+rVV10": "monoclinic", "r²SCAN": "monoclinic", "PBEsol": "monoclinic", "LDA": "monoclinic", "HSE06": "monoclinic"}, "phases": {"polar orthorhombic (Pca2₁)": {"search": "PET-MAD relaxed 1 start, of which 1 kept this phase, and r²SCAN+rVV10 refined 1.", "r²SCAN+rVV10": {"a_b_c_A": [5.25, 5.04, 5.063], "volume_per_cation_site_A3": 33.49, "by_element": {"Hf": {"coordination": 6.8, "bond_A": 2.133, "bader_charge_e": 2.73}, "Zr": {"coordination": 6.8, "bond_A": 2.145, "bader_charge_e": 2.69}, "O": {"coordination": 3.4, "bond_A": 2.138, "bader_charge_e": -1.36}}, "mean_anion_shifts_from_fluorite_A": {"tetragonal_along_a": 0.354, "polar_along_c": 0.287, "antipolar_along_c": 0.283}}, "r²SCAN": {"a_b_c_A": [5.267, 5.051, 5.078]}, "PBEsol": {"a_b_c_A": [5.242, 5.034, 5.056]}, "LDA": {"a_b_c_A": [5.198, 4.997, 5.014]}, "gap_eV": {"r²SCAN+rVV10": 4.58, "r²SCAN": 4.58, "PBEsol": 4.03, "LDA": 4.05, "HSE06": 5.72}}, "monoclinic (P2₁/c)": {"search": "PET-MAD relaxed 1 start, of which 1 kept this phase, and r²SCAN+rVV10 refined 1.", "r²SCAN+rVV10": {"a_b_c_A": [5.275, 5.109, 5.208], "angles_deg": [90.0, 90.0, 99.2], "volume_per_cation_site_A3": 34.63, "by_element": {"Hf": {"coordination": 6.7, "bond_A": 2.129, "bader_charge_e": 2.72}, "Zr": {"coordination": 6.7, "bond_A": 2.14, "bader_charge_e": 2.68}, "O": {"coordination": 3.4, "bond_A": 2.135, "bader_charge_e": -1.35}}}, "r²SCAN": {"a_b_c_A": [5.312, 5.133, 5.203], "angles_deg": [90.0, 90.0, 99.4]}, "PBEsol": {"a_b_c_A": [5.283, 5.112, 5.194], "angles_deg": [90.0, 90.0, 99.6]}, "LDA": {"a_b_c_A": [5.228, 5.067, 5.161], "angles_deg": [90.0, 90.0, 99.5]}, "gap_eV": {"r²SCAN+rVV10": 4.3, "r²SCAN": 4.29, "PBEsol": 3.72, "LDA": 3.72, "HSE06": 5.39}, "last_filled_and_first_empty_levels'_shifts_from_the_polar_phase_eV": {"HSE06": [0.02, -0.31]}}, "antipolar orthorhombic (Pbca)": {"search": "PET-MAD relaxed 1 start, of which 1 kept this phase, and r²SCAN+rVV10 refined 1.", "r²SCAN+rVV10": {"a_b_c_A": [5.239, 5.012, 5.065], "volume_per_cation_site_A3": 33.26, "by_element": {"Hf": {"coordination": 6.9, "bond_A": 2.136, "bader_charge_e": 2.73}, "Zr": {"coordination": 6.8, "bond_A": 2.148, "bader_charge_e": 2.69}, "O": {"coordination": 3.5, "bond_A": 2.14, "bader_charge_e": -1.36}}}, "r²SCAN": {"a_b_c_A": [5.249, 5.026, 5.08]}, "PBEsol": {"a_b_c_A": [5.233, 5.006, 5.058]}, "LDA": {"a_b_c_A": [5.194, 4.968, 5.016]}, "gap_eV": {"r²SCAN+rVV10": 4.53, "r²SCAN": 4.51, "PBEsol": 3.97, "LDA": 4.0, "HSE06": 5.67}, "last_filled_and_first_empty_levels'_shifts_from_the_polar_phase_eV": {"HSE06": [-0.13, -0.18]}}, "tetragonal (P4₂/nmc)": {"search": "PET-MAD relaxed 1 start, of which 1 kept this phase, and r²SCAN+rVV10 refined 1.", "r²SCAN+rVV10": {"a_b_c_A": [5.19, 5.064, 5.064], "volume_per_cation_site_A3": 33.27, "by_element": {"Hf": {"coordination": 6.6, "bond_A": 2.14, "bader_charge_e": 2.74}, "Zr": {"coordination": 6.7, "bond_A": 2.154, "bader_charge_e": 2.7}, "O": {"coordination": 3.3, "bond_A": 2.147, "bader_charge_e": -1.36}}}, "r²SCAN": {"a_b_c_A": [5.213, 5.075, 5.075]}, "PBEsol": {"a_b_c_A": [5.173, 5.057, 5.057]}, "LDA": {"a_b_c_A": [5.107, 5.017, 5.017]}, "gap_eV": {"r²SCAN+rVV10": 4.83, "r²SCAN": 4.83, "PBEsol": 4.23, "LDA": 4.15, "HSE06": 5.95}, "last_filled_and_first_empty_levels'_shifts_from_the_polar_phase_eV": {"HSE06": [-0.2, 0.03]}}, "non-polar orthorhombic (Pbcn)": {"search": "PET-MAD relaxed 1 start, of which 1 kept this phase, and r²SCAN+rVV10 refined 1.", "r²SCAN+rVV10": {"a_b_c_A": [5.693, 4.951, 5.205], "volume_per_cation_site_A3": 36.68, "by_element": {"Hf": {"coordination": 5.8, "bond_A": 2.082, "bader_charge_e": 2.74}, "Zr": {"coordination": 5.8, "bond_A": 2.095, "bader_charge_e": 2.71}, "O": {"coordination": 2.9, "bond_A": 2.088, "bader_charge_e": -1.36}}}, "r²SCAN": {"a_b_c_A": [5.733, 4.946, 5.228]}, "PBEsol": {"a_b_c_A": [5.697, 4.944, 5.199]}, "LDA": {"a_b_c_A": [5.583, 4.946, 5.132]}, "gap_eV": {"r²SCAN+rVV10": 5.15, "r²SCAN": 5.09, "PBEsol": 4.57, "LDA": 4.7, "HSE06": 6.3}, "last_filled_and_first_empty_levels'_shifts_from_the_polar_phase_eV": {"HSE06": [-0.43, 0.15]}}}, "r²SCAN+rVV10_structure_of_the_polar_phase": {"cell_A": [[10.501, 0.0, 0.0], [0.0, 10.08, 0.0], [0.0, 0.0, 10.126]], "fractional_positions": {"Hf": "0.0159 0.0089 0.0001; 0.0160 0.0094 0.4998; 0.9834 0.2406 0.7494; 0.0161 0.5090 0.5006; 0.9841 0.7411 0.2505; 0.2662 0.2419 0.5001; 0.2660 0.7411 0.4998; 0.4839 0.2417 0.2505; 0.4842 0.2416 0.7503; 0.5164 0.5088 0.0003; 0.5162 0.5086 0.5002; 0.4840 0.7405 0.2501; 0.7338 0.0095 0.7502; 0.7659 0.2406 0.9997; 0.7659 0.2412 0.5003; 0.7661 0.7417 0.0006", "Zr": "0.9844 0.2415 0.2503; 0.0145 0.5085 0.9995; 0.9839 0.7425 0.7502; 0.2343 0.0078 0.2502; 0.2340 0.0091 0.7490; 0.2658 0.2417 0.9997; 0.2346 0.5086 0.2504; 0.2344 0.5081 0.7493; 0.2652 0.7411 0.9998; 0.5158 0.0086 0.9999; 0.5153 0.0092 0.4994; 0.4849 0.7412 0.7498; 0.7345 0.0085 0.2496; 0.7341 0.5081 0.2501; 0.7343 0.5076 0.7502; 0.7660 0.7420 0.4999", "O": "0.1330 0.1434 0.1250; 0.1168 0.1448 0.3763; 0.1324 0.1462 0.6247; 0.1150 0.1448 0.8749; 0.0655 0.4106 0.1814; 0.1827 0.4105 0.4328; 0.0644 0.4105 0.6815; 0.1837 0.4109 0.9320; 0.1327 0.6450 0.1264; 0.1164 0.6456 0.3761; 0.1337 0.6447 0.6245; 0.1162 0.6445 0.8754; 0.0653 0.9098 0.1806; 0.1836 0.9107 0.4330; 0.0647 0.9120 0.6802; 0.1831 0.9113 0.9313; 0.3842 0.1060 0.1259; 0.3664 0.1074 0.3753; 0.3833 0.1071 0.6250; 0.3670 0.1064 0.8746; 0.3159 0.3388 0.1820; 0.4327 0.3409 0.4305; 0.3157 0.3385 0.6808; 0.4343 0.3406 0.9299; 0.3843 0.6052 0.1252; 0.3670 0.6062 0.3756; 0.3834 0.6055 0.6241; 0.3672 0.6048 0.8756; 0.3165 0.8384 0.1822; 0.4335 0.8395 0.4304; 0.3152 0.8392 0.6799; 0.4332 0.8399 0.9310; 0.6334 0.1460 0.1254; 0.6167 0.1467 0.3755; 0.6336 0.1457 0.6259; 0.6174 0.1456 0.8749; 0.5648 0.4107 0.1811; 0.6831 0.4105 0.4327; 0.5646 0.4104 0.6809; 0.6834 0.4101 0.9328; 0.6330 0.6454 0.1254; 0.6156 0.6447 0.3755; 0.6333 0.6438 0.6253; 0.6166 0.6446 0.8767; 0.5657 0.9101 0.1822; 0.6839 0.9116 0.4320; 0.5659 0.9119 0.6823; 0.6845 0.9105 0.9309; 0.8833 0.1054 0.1241; 0.8667 0.1060 0.3761; 0.8829 0.1049 0.6250; 0.8665 0.1049 0.8748; 0.8155 0.3393 0.1794; 0.9322 0.3408 0.4320; 0.8153 0.3378 0.6813; 0.9329 0.3389 0.9295; 0.8833 0.6067 0.1256; 0.8678 0.6057 0.3756; 0.8839 0.6052 0.6254; 0.8653 0.6067 0.8760; 0.8158 0.8385 0.1816; 0.9342 0.8410 0.4300; 0.8152 0.8403 0.6819; 0.9334 0.8400 0.9329"}}, "run_times": ["one phase's search with PET-MAD, and its r²SCAN+rVV10 relaxations in our DFT code, 5 runs (96 atoms): 59 to 85 s each on 4 vCPUs (AMD EPYC).", "tighter r²SCAN+rVV10 relaxations of the phases in our DFT code, 5 runs (96 atoms): 59 to 125 s each on 8 vCPUs (Intel Xeon).", "r²SCAN+rVV10 single points in our DFT code, with a search for lower electronic states and Bader charges (96 atoms): 1,199 s on 8 vCPUs (AMD EPYC).", "the phases, bands and saddle relaxed again in r²SCAN, in our DFT code, with steps from PET-MAD (96 atoms): 2,219 s on 4 vCPUs (AMD EPYC).", "tighter r²SCAN relaxations of the phases in our DFT code (96 atoms): 290 s on 8 vCPUs (AMD EPYC).", "r²SCAN single points in our DFT code, with a search for lower electronic states (96 atoms): 536 s on 8 vCPUs (AMD EPYC).", "the phases, bands and saddle relaxed again in PBEsol, in our DFT code, with steps from PET-MAD (96 atoms): 1,207 s on 4 vCPUs (AMD EPYC).", "tighter PBEsol relaxations of the phases in our DFT code (96 atoms): 239 s on 8 vCPUs (AMD EPYC).", "PBEsol single points in our DFT code, with a search for lower electronic states (96 atoms): 128 s on 8 vCPUs (AMD EPYC).", "the phases, bands and saddle relaxed again in LDA, in our DFT code, with steps from PET-MAD (96 atoms): 1,485 s on 4 vCPUs (AMD EPYC).", "tighter LDA relaxations of the phases in our DFT code (96 atoms): 204 s on 8 vCPUs (AMD EPYC).", "LDA single points in our DFT code, with a search for lower electronic states (96 atoms): 121 s on 8 vCPUs (AMD EPYC).", "HSE06 single points in our DFT code, with a search for lower electronic states (96 atoms): 95 s on one H200.", "r²SCAN+rVV10 single points in our DFT code, with a search for lower electronic states (96 atoms): 97 s on 16 vCPUs (AMD EPYC).", "HSE06 single points in our DFT code, with a search for lower electronic states (96 atoms): 77 s on one H100."]}